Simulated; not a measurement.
{"defect": "a vacancy of O", "passivant": "Cl", "place": "0.8 Å into the Si from interface 1, Si(001) under SiO₂", "stack": "SiO₂ on Si(001) (model 2)", "series": ["the passivants of one O vacancy (at O238, a vacancy of O) in a stack of SiO₂ on Si(001) (model 2), by the passivant"], "model": "The clean cell has 257 atoms and is 12.2 × 12.2 Å in the plane. It repeats 18 Å of Si and 12 Å of amorphous SiO₂, with no vacuum. In the plane the Si has r²SCAN's lattice constant (a = 5.444 Å). The film is one small, fully bonded network of about 2.2 g/cm³, which stands in for the glass. The channel's atoms with one, two and three bonds to O number 5, 4 and 3 at interface 1, and 3, 4 and 5 at interface 2. The cell is one of 48 networks that were annealed by switching bonds under a model of springs, with six H atoms on chosen sorts of site. The learned potential PET-MAD relaxed the lowest, and r²SCAN chose among eight for a low energy, a clean gap, a small field in the channel and a usual density. The cell was aged until 47 anneals and pushes with PET-MAD proposed nothing that r²SCAN put 0.01 eV lower. r²SCAN then relaxed its atoms and its period. A real interface has many local structures, and this is only one.", "method": "Plane-wave PAW DFT in our DFT code, with waves that fade out about a cutoff of 510 eV and end at 561, the one k-point (¼, ¼, ¼) and 0.01 eV of Gaussian smearing. The meta-GGA r²SCAN and the screened hybrid HSE06 each relaxed all the atoms, at a fixed lattice. The learned potential PET-MAD, which knows no charge, relaxed 46 starts of the bare defect and 48 with the passivant, and proposed their forms. Rough neutral single points, and then the relaxed states' orbitals, suggested which charges could be stable with the Fermi level between about -1.6 and 2.7 eV on HSE06's scale below. No charge past ±4 was tried, nor past ±2 in a cell that differs from the clean one only by an O atom or an added H. r²SCAN relaxed the likeliest forms, and any that were built by rule, with the charge +2, +1, 0, −1 or −2 when bare and +1, 0 or −1 with the passivant. In each charge that the bare defect or the passivated one held, it also relaxed any new form among the lowest two that another learned potential found from those forms and 32 or more distortions. For the bare and the passivated defect that search had two rounds, whose starts and forms are counted together, repeats included. The second had more and other distortions, and handed up to twice as many forms to r²SCAN. HSE06 relaxed the lowest of them, and further starts. Each charge's lowest state was then solved again with a free spin and a search for lower electronic states. A charge counts only if it stays at the defect, and its periodic images are removed by this study's own solution of Komsa and Pasquarello's model for layered dielectrics. The single points are only of the charges that HSE06 holds. So small a cell can't show a shallow level. A layer's band edges are calculated apart, in the same functional on a k-mesh, and lined up by the potential at its inner atoms. They are the bulk material's, and lack a thin layer's confinement, though a monolayer's are those of the lone sheet. A crystal's have r²SCAN's shift from spin–orbit coupling, which nothing else has, and a glass's lie in the tails of its bands. No energy has vibrations or temperature.", "known_errors": "Against 10 measured activation energies of H₂'s reaction with dangling bonds and of the H's loss, with zero-point terms, HSE06 was 0.35 eV off on average (16% of their size). That missed our marks, but beat predicting no change between like cases. The others' mean misses were: HISS 0.36 eV (17%), r²SCAN 0.39 eV (18%). At the Si and Ge of a channel, its barriers counted from H₂ in the gas were on average 0.33 eV too low (21%), and its energies to free an H atom 0.48 eV too high (18%). Some of the measured barriers count from H₂ dissolved in the oxide, which could move that first error by 0.1 eV (6%) either way. Those are all in Si, SiGe, SiC or SiO₂, and no other material's, passivant's or step's energy was checked. r²SCAN's anharmonic X–H stretches were on average 2.6% from 12 measured ones, some of them on free surfaces. That failed our check, as it did no better between like cases than predicting no change. Against 10 measured levels of dangling bonds at Si and SiC under SiO₂, HSE06 was 0.58 eV off on average (28% of the gap). That failed our check, as it did no better between like cases than predicting no change. On Si its +1/0 levels were on average 0.31 eV too low (28%), and its 0/−1 levels 0.13 eV too high (12%). On SiC those of a C adatom over a second-layer C, which may not be the measured centre, were 2.01 eV too high (62%). Against 46 measured levels of main-group defects in bulk crystals, placed in the middle of such stacks' channels, HSE06 gave a value for 43, and was 0.13 eV off on average (7% of the gap). That missed our marks, but beat predicting no change between like cases. Against 24 measured levels of transition metals placed likewise, HSE06 was 0.18 eV off on average (13% of the gap). That passed our check. Against 9 measured levels in insulators, which are less surely assigned, HSE06 gave a value for 7, and was 0.54 eV off on average (8% of the insulator's calculated gap), mostly too low. That missed our marks, but beat predicting no change between like cases. Against 36 measured valence offsets at insulators, HSE06 was 0.73 eV off on average (36% of their size), mostly too low. That missed our marks, but beat predicting no change between like cases. HSE06's isotropic hyperfine couplings were a median of 22% from 9 measured ones. That missed our marks, but beat predicting no change between like cases. This stack's HSE06 barrier for holes from Si into amorphous SiO₂, as a mean over its interfaces, is 0.73 eV (16%) under the median of 4 laboratories' measurements. This stack's HSE06 barrier for electrons from the valence edge of Si into amorphous SiO₂, as a mean over its interfaces, is 0.51 eV (12%) under the median of 2 laboratories' measurements. A 4×4 k-mesh moved r²SCAN's formation energies of seven defects by up to 0.03 eV (about 1%) in a stack on Si that is 12 Å wide, and a Si vacancy's by 0.18 eV (about 5%) in one of 11 Å. The search for forms had one round unless the method says two, and it can miss a lower one, above all in a glass. After one round, a harder search put some charge over 0.1 eV lower in r²SCAN in 18 of 70 random defects, by 0.55 eV on average (19% of those formation energies) and up to 1.3. After two, a third round did so in 8 of 50 others, by 0.47 eV on average (23% of those formation energies) and up to 1.0. A state with fewer than two unpaired electrons had our DFT code's light search for lower electronic states, and its standard one lowered none of 180 such states. In 139 defects, VASP's r²SCAN levels on the same structures differed by 0.02 eV on average (0.8% of the first layer's HSE06 gap). In 73 cases drawn at random, a wider search from another seed found a passivated form over 0.1 eV lower in r²SCAN for 21, by up to 3.44 eV (74% of its binding energy). In 69 cases, VASP's r²SCAN binding energy on the same structures differed by 0.03 eV on average (0.5%).", "notes": ["In HSE06's charge 0 the passivant has left the defect's own atoms, and bonds to Si131.", "In HSE06's charge −1 the passivant is beyond a covalent bond's length from every atom of the stack.", "Bare: Other charges were tried only in r²SCAN, which gave none that HSE06 took up. This cell can't show a shallow level.", "With the passivant: In HSE06's charge 0 the defect's rebonding has left Si123 short of a bond, about 6 Å away and 1.2 Å into the Si from interface 1, Si(001) under SiO₂. In charge 0 an unpaired electron is centred there. A carrier on such an atom counts as staying at the defect, but the place given and the model of the images don't follow it there. ", "With the passivant: The defect may have further levels in its own layer's wider gap, since a charge whose orbital lies in the bands of Si can't be kept on it here.", "With the passivant: In charge 0 it lies 0.4 Å into the amorphous SiO₂ from interface 1, Si(001) under SiO₂."], "conventions": "Edges, levels and orbitals count from each functional's own valence edge of Si, where that layer comes nearest to the bare defect. A built-in field makes that edge vary with depth, which moves any energy that changes the charge. A binding energy is what it takes to remove the passivant, and a reaction energy is negative where passivation gives energy off. An energy at an edge or at mid-gap has the Fermi level there in Si, and each defect in its lowest held charge. Atoms keep their numbers in the clean stack, added ones follow those, and z runs across the layers. Each near atom is at its periodic image nearest the defect, so a bond may cross the cell's edge. An IAO charge is an atom's charge in our DFT code's intrinsic atomic orbitals.", "band_edges_eV": {"HSE06": {"Si": {"valence": 0.0, "conduction": 1.13}, "amorphous SiO₂": {"valence": -3.76, "conduction": 3.71}}, "HISS": {"Si": {"valence": 0.0, "conduction": 1.41}, "amorphous SiO₂": {"valence": -4.24, "conduction": 4.3}}, "TASK": {"Si": {"valence": 0.0, "conduction": 1.0}, "amorphous SiO₂": {"valence": -3.48, "conduction": 5.02}}, "r²SCAN": {"Si": {"valence": 0.0, "conduction": 0.76}, "amorphous SiO₂": {"valence": -3.16, "conduction": 3.2}}, "G₀W₀ from HSE06, in the bulk crystal, on HSE06's scale, with no like correction to the defect's levels": {"known_error": "G₀W₀'s edges aren't shown to be better than the hybrids'. It has no vertex terms or vibrations, its gap of Si is 1.41 eV, or 26% over the 1.12 measured at room temperature, and a start from r²SCAN made seven crystals' gaps 6 to 15% narrower.", "Si": {"valence": -0.55, "conduction": 0.86}}}, "binding_energy_eV": {"against a free Cl atom": {"with both in charge 0": {"HSE06": 1.44, "HISS": 1.48, "r²SCAN": 1.8}, "at the valence edge": {"HSE06": 2.37, "HISS": 2.56, "r²SCAN": 2.38}, "at mid-gap": {"HSE06": 1.8, "HISS": 1.85, "r²SCAN": 2.0}, "at the conduction edge": {"HSE06": 2.1, "HISS": 2.1, "r²SCAN": 2.28}}}, "reaction_energy_at_mid-gap_eV": {"exchanging atoms with Cl₂ molecules": {"HSE06": -0.5, "HISS": -0.65, "r²SCAN": -0.7}, "from HCl, giving off 1/2 H₂": {"HSE06": 0.48, "HISS": 0.37, "r²SCAN": 0.27}}, "effect on the gap of Si": {"bare, it is neutral across the gap; with the passivant, it has a deep level in the gap": ["HSE06", "HISS", "TASK", "r²SCAN"]}, "lowest_held_charges_as_the_Fermi_level_rises_through_that_gap": {"bare": {"HSE06": ["0"], "HISS": ["0"], "TASK": ["0"], "r²SCAN": ["0"]}, "passivated": {"HSE06": ["+1", "−1"], "HISS": ["+1", "−1"], "TASK": ["+1", "−1"], "r²SCAN": ["+1", "−1"]}}, "charge_transition_levels_eV": {"bare": "No deep level was found.", "passivated": {"+1/0, which are never the lowest together in HSE06": {"HSE06": 0.93, "HISS": 1.08, "TASK": 0.63, "r²SCAN": 0.58}, "+1/−1": {"HSE06": 0.7, "HISS": 0.93, "TASK": 0.49, "r²SCAN": 0.42}, "0/−1, which are never the lowest together in HSE06": {"HSE06": 0.47, "HISS": 0.79, "TASK": 0.36, "r²SCAN": 0.27}}}, "agreement_of_the_functionals": {"spread_of_the_binding_energy_at_mid-gap": "0.20 eV, or 11% of HSE06's binding energy", "all_give_the_reaction_with_the_elements_one_sign": true}, "bare_at_mid-gap_in_HSE06": [{"charge": "0", "net_spin_moment_mu_B": 0, "atoms": [{"atom": "Si5", "bonds_angstrom": {"O226": 1.641, "Si111": 2.443, "Si128": 2.445, "Si120": 2.478}, "bond_angles_degrees": [98.3, 110.1, 110.7, 111.8, 112.5, 112.8], "iao_charge": 0.57, "iao_charge_in_the_clean_stack": 1.03}, {"atom": "Si128", "bonds_angstrom": {"Si131": 2.334, "Si119": 2.346, "Si114": 2.385, "Si5": 2.445}, "bond_angles_degrees": [94.9, 98.4, 105.4, 108.9, 113.0, 136.3], "iao_charge": -0.15, "iao_charge_in_the_clean_stack": 0.49}], "distances_across_the_defect_angstrom": {"Si5–Si128": 2.45}, "new_bonds_angstrom": {"Si5–Si128": 2.45}, "largest_move_of_a_host_atom_angstrom": {"within 5 Å": 0.74, "beyond": 0.49}, "included_correction_for_periodic_images_eV": 0.0}], "passivated_in_HSE06": [{"charge": "+1", "net_spin_moment_mu_B": 0, "atoms": [{"atom": "Cl258", "bonds_angstrom": {"Si128": 2.229, "Si5": 2.282}, "bond_angles_degrees": [108.8], "iao_charge": -0.12}, {"atom": "Si5", "bonds_angstrom": {"O226": 1.608, "Cl258": 2.282, "Si111": 2.397, "Si120": 2.406}, "bond_angles_degrees": [93.2, 101.9, 104.1, 113.6, 114.9, 124.1], "iao_charge": 0.75, "iao_charge_in_the_clean_stack": 1.03}, {"atom": "Si128", "bonds_angstrom": {"Cl258": 2.229, "Si131": 2.321, "Si119": 2.329, "Si114": 2.339}, "bond_angles_degrees": [97.0, 101.2, 106.6, 111.0, 117.2, 120.9], "iao_charge": 0.16, "iao_charge_in_the_clean_stack": 0.49}], "distances_across_the_defect_angstrom": {"Si5–Si128": 3.67}, "new_bonds_angstrom": {"Si5–Cl258": 2.28, "Si128–Cl258": 2.23}, "largest_move_of_a_host_atom_angstrom": {"within 5 Å": 0.6, "beyond": 0.38}, "included_correction_for_periodic_images_eV": 0.06, "near_atoms_angstrom": {"Cl258": [-0.85, 0.08, -0.56], "Si128": [-0.08, -1.52, -1.91], "O191": [-0.31, -2.84, 0.98], "Si131": [0.73, -2.93, -0.25], "Si5": [-1.6, 1.81, -1.83], "O202": [0.68, 2.06, 2.15], "O221": [2.13, -2.23, 0.22], "O207": [-1.24, 0.55, 3.02], "O226": [-1.78, 2.79, -0.56], "O254": [2.19, 2.72, 0.09], "Si170": [-0.75, 2.08, 2.9], "Si114": [1.77, -0.78, -3.13], "Si1": [2.16, 2.53, 1.7], "Si122": [3.49, -1.4, -0.1], "Si111": [0.42, 2.58, -2.88], "O235": [-0.64, -1.94, 3.5], "Si119": [-2.04, -2.18, -2.99], "O243": [3.32, 1.5, 2.18], "O179": [4.08, -0.84, 1.3], "Si120": [-3.63, 1.33, -3.02]}}, {"charge": "0", "net_spin_moment_mu_B": 1, "atoms": [{"atom": "Cl258", "bonds_angstrom": {"Si131": 2.029}, "iao_charge": -0.28}, {"atom": "Si5", "bonds_angstrom": {"O226": 1.644, "Si111": 2.44, "Si128": 2.448, "Si120": 2.465}, "bond_angles_degrees": [97.2, 110.7, 111.3, 111.7, 112.2, 113.0], "iao_charge": 0.56, "iao_charge_in_the_clean_stack": 1.03}, {"atom": "Si128", "bonds_angstrom": {"Si131": 2.313, "Si119": 2.34, "Si114": 2.383, "Si5": 2.448}, "bond_angles_degrees": [97.1, 99.7, 109.8, 113.8, 115.8, 121.0], "iao_charge": -0.14, "iao_charge_in_the_clean_stack": 0.49}, {"atom": "Si123", "bonds_angstrom": {"H132": 1.488, "Si113": 2.33, "Si112": 2.33}, "bond_angles_degrees": [108.8, 108.9, 115.6], "iao_charge": 0.1, "iao_charge_in_the_clean_stack": 0.01}, {"atom": "Si131", "bonds_angstrom": {"O191": 1.607, "O221": 1.629, "Cl258": 2.029, "Si128": 2.313}, "bond_angles_degrees": [101.7, 102.5, 107.2, 110.8, 113.6, 118.9], "iao_charge": 1.27, "iao_charge_in_the_clean_stack": 1.05}], "distances_across_the_defect_angstrom": {"Si5–Si128": 2.45}, "new_bonds_angstrom": {"Si5–Si128": 2.45, "Si131–Cl258": 2.03}, "broken_bonds_angstrom": {"Si123–Si131": 3.87}, "largest_move_of_a_host_atom_angstrom": {"within 5 Å": 1.08, "beyond": 0.47}, "hirshfeld_spins": {"Si123": 0.59}, "hyperfine_couplings_MHz": [{"atom": "Si123", "isotope": "Si-29", "isotropic": -323.8, "principal_values": [-468.9, -251.5, -251.1]}, {"atom": "Si103", "isotope": "Si-29", "isotropic": -42.5, "principal_values": [-51.1, -39.1, -37.4]}, {"atom": "Si101", "isotope": "Si-29", "isotropic": -41.8, "principal_values": [-50.5, -38.5, -36.6]}, {"atom": "H132", "isotope": "H-1", "isotropic": -12.8, "principal_values": [-21.9, -10.5, -6.0]}], "included_correction_for_periodic_images_eV": 0.0}, {"charge": "−1", "net_spin_moment_mu_B": 0, "atoms": [{"atom": "Cl258", "bonds_angstrom": {}, "iao_charge": -0.52}, {"atom": "Si5", "bonds_angstrom": {"O226": 1.639, "Si128": 2.456, "Si120": 2.467, "Si111": 2.468}, "bond_angles_degrees": [97.3, 107.4, 111.4, 112.0, 113.2, 115.4], "iao_charge": 0.57, "iao_charge_in_the_clean_stack": 1.03}, {"atom": "Si128", "bonds_angstrom": {"Si131": 2.338, "Si119": 2.375, "Si114": 2.382, "Si5": 2.456}, "bond_angles_degrees": [94.4, 96.0, 104.4, 108.7, 110.1, 141.6], "iao_charge": -0.01, "iao_charge_in_the_clean_stack": 0.49}], "distances_across_the_defect_angstrom": {"Si5–Si128": 2.46}, "new_bonds_angstrom": {"Si5–Si128": 2.46}, "largest_move_of_a_host_atom_angstrom": {"within 5 Å": 0.73, "beyond": 0.48}, "included_correction_for_periodic_images_eV": 0.09}], "higher_forms_with_the_passivant": {"charge +1": {"r²SCAN": [{"eV_higher": 0.49, "net_spin_moment_mu_B": 0, "new_bonds_angstrom": {"Si5–Si128": 2.39, "Si128–Cl258": 2.21, "Si131–Cl258": 2.22}, "broken_bonds_angstrom": {"Si128–Si131": 3.45}}, {"eV_higher": 0.93, "net_spin_moment_mu_B": 0, "new_bonds_angstrom": {"Si5–Si128": 2.44, "Si131–Cl258": 2.02}, "broken_bonds_angstrom": {"Si123–Si131": 3.77}}, {"eV_higher": 0.99, "net_spin_moment_mu_B": 0, "new_bonds_angstrom": {"Si5–Si128": 2.41, "Si5–Cl258": 2.06}, "broken_bonds_angstrom": {"Si5–Si111": 3.82}}]}, "charge 0": {"HSE06": [{"eV_higher": 0.09, "net_spin_moment_mu_B": 1, "new_bonds_angstrom": {"Si5–Cl258": 2.11}}, {"eV_higher": 0.2, "net_spin_moment_mu_B": 1, "new_bonds_angstrom": {"Si5–Cl258": 2.41, "Si128–Cl258": 2.18}}], "r²SCAN": [{"eV_higher": 0.09, "net_spin_moment_mu_B": 1, "new_bonds_angstrom": {"Si5–Cl258": 2.12}}, {"eV_higher": 0.16, "net_spin_moment_mu_B": 1, "new_bonds_angstrom": {"Si5–Si128": 2.42, "Si5–Cl258": 2.08}, "broken_bonds_angstrom": {"Si5–Si111": 3.57}}, {"eV_higher": 0.21, "net_spin_moment_mu_B": 1, "new_bonds_angstrom": {"Si5–Si128": 2.55, "Si128–Cl258": 2.25}}]}, "charge −1": {"HSE06": [{"eV_higher": 0.04, "net_spin_moment_mu_B": 0, "new_bonds_angstrom": {"Si5–Si128": 2.43, "Si5–Cl258": 2.33}}], "r²SCAN": [{"eV_higher": 0.07, "net_spin_moment_mu_B": 0, "new_bonds_angstrom": {"Si5–Si128": 2.44, "Si5–Cl258": 2.34}}, {"eV_higher": 0.94, "net_spin_moment_mu_B": 0, "new_bonds_angstrom": {"Si128–Cl258": 2.12}}]}}, "run_times": ["r²SCAN relaxation in our DFT code, 13 runs (256 to 257 atoms): 65 to 368 s each on 16 vCPUs (AMD EPYC).", "search of the defect's forms with the learned potential PET-MAD, 4 runs (256 to 257 atoms): 298 to 521 s each on 16 vCPUs (AMD EPYC).", "r²SCAN single point with a search for lower states in our DFT code, 2 runs (256 to 257 atoms): 113 to 127 s each on 16 vCPUs (AMD EPYC).", "r²SCAN rough single points on the proposed forms in our DFT code, 6 runs (256 to 257 atoms): 35 to 126 s each on 16 vCPUs (AMD EPYC, AMD EPYC 9755, Intel Xeon, Intel Xeon 6975P-C).", "relaxations with a learned potential, and not DFT, 8 runs (256 to 257 atoms): 3 to 13 s each on one shared H100.", "HSE06 relaxation in our DFT code (257 atoms): 22 s on one H200.", "HSE06 single point with a search for lower states in our DFT code (257 atoms): 37 s on one H200.", "HSE06 relaxation in our DFT code (256 atoms): 215 s on 16 vCPUs (AMD EPYC).", "HSE06 single point with a search for lower states in our DFT code (256 atoms): 448 s on 32 vCPUs (AMD EPYC).", "HISS single point with a search for lower states in our DFT code (256 atoms): 455 s on 32 vCPUs (AMD EPYC).", "HISS single point with a search for lower states in our DFT code (257 atoms): 46 s on one H200.", "TASK single point with a search for lower states in our DFT code, 2 runs (256 to 257 atoms): 110 to 122 s each on 16 vCPUs (AMD EPYC).", "r²SCAN relaxation in our DFT code, 28 runs (257 atoms): 12 to 29 s each on one H100.", "r²SCAN single point with a search for lower states in our DFT code, 4 runs (257 atoms): 12 to 13 s each on one H100.", "HSE06 relaxation in our DFT code, 6 runs (257 atoms): 15 to 36 s each on one H100.", "HSE06 single point with a search for lower states in our DFT code, 3 runs (257 atoms): 35 to 38 s each on one H100.", "HISS single point with a search for lower states in our DFT code, 3 runs (257 atoms): 50 s each on one H100.", "TASK single point with a search for lower states in our DFT code, 3 runs (257 atoms): 12 to 14 s each on one H100."]}